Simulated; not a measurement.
{"formula": "SrLa3Ru", "space_group": "Pm-3m", "property": "Bader charges", "method": {"name": "r²SCAN, with Bader's analysis of the density", "program": "our DFT code", "known_error": "In our tests on over 100 crystals, our DFT code's and VASP's mean charges of an element differed by 0.01 e in the median, and by about 0.3 e at most, in perchlorates, where our DFT code's match a calculation with all the electrons."}, "notes": ["A Bader charge is not an oxidation state: in a salt it's usually smaller, and in an alloy it also counts how the atoms share the space.", "Our own script averages the atoms' charges, and gives any maximum of the density on a bond between two like atoms of a non-metal or metalloid to those atoms.", "Electrons between the atoms, as in an electride, count as an atom's unless the density has a maximum there."], "caution": "The crystal's structure or ground state is in some doubt; see the notes after the results.", "structure": {"cell": {"a": 5.716}, "sites": [["Sr", "1a", 0, 0, 0], ["La", "3c", 0, 0.5, 0.5], ["Ru", "1b", 0.5, 0.5, 0.5]], "relaxed_in": "r²SCAN", "starting_structure": "a calculated one from the Open Quantum Materials Database"}, "values": {"mean_charges_e": {"Sr": 0.86, "La": 0.39, "Ru": -2.04}, "mean_basin_volumes_Å3": {"Sr": 30.0, "La": 40.5, "Ru": 35.2}}, "ground_state": {"method": "r²SCAN", "program": "our DFT code", "energy_above_hull_meV_per_atom": 65, "magnetic_order": "none"}, "notes_on_the_results": {"notes": ["The remaining notes are on the crystal's structure and ground state.", "Another structure of this formula, one from Alexandria in space group Cmmm, lies 11 meV per atom below the crystal."]}, "run_times": {"this_property": ["Our DFT code, r²SCAN single point with Bader charges (5 atoms, 500 k-points): 17 s on 4 vCPUs (Intel Xeon)."]}}